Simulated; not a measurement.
{"formula": "Ba2BiInTe5", "space_group": "Cmc2_1", "property": "band gap under pressure", "method": {"name": "r²SCAN+rVV10, from cells of slightly less and more volume with the shape and atoms relaxed, at 0 K", "program": "dft", "known_error": "In our tests of r²SCAN on nine mostly stiff crystals without moments, the gap's dE/d ln V was on average 1.0 eV from the measured one and its dE/dP 7 meV per GPa, though a soft crystal's error per GPa can be many times that."}, "notes": ["The remaining notes are on the crystal's structure and ground state.", "The ground state's two gaps alone don't show whether spin–orbit coupling has inverted the bands.", "Without spin–orbit coupling, the gap in r²SCAN+rVV10 of a compound of Pb, Bi or Po can be far wider than the real one, as it is in PbTe and Bi₂Te₃.", "With spin–orbit coupling a gap in r²SCAN+rVV10 is usually too narrow, unless the bands are inverted, so it needn't be nearer the real one than the gap without."], "caution": "Some of these results are doubtful; see the notes after them.", "structure": {"cell": {"a": 4.601, "b": 20.481, "c": 14.047}, "sites": [["Ba", "4a", 0, 0.1135, 0], ["Ba", "4a", 0, 0.1278, 0.3732], ["Bi", "4a", 0, 0.2149, 0.6637], ["In", "4a", 0, 0.4377, 0.2452], ["Te", "4a", 0, 0.0473, 0.6294], ["Te", "4a", 0, 0.2837, 0.0166], ["Te", "4a", 0, 0.3086, 0.323], ["Te", "4a", 0, 0.3583, 0.6846], ["Te", "4a", 0, 0.4962, 0.916]], "relaxed_in": "r²SCAN+rVV10", "starting_structure": "a calculated one from the Alexandria database"}, "values": {"gap_slope_with_pressure_meV_per_GPa": 2.6, "gap_slope_with_log_volume_eV": -0.09, "least_direct_gap_slope_with_log_volume_eV": 0.38, "hydrostatic_bulk_modulus_GPa": 32.5}, "ground_state": {"method": "r²SCAN+rVV10", "program": "dft", "energy_above_hull_meV_per_atom": 0, "band_gap_eV": 1.11, "band_gap_with_spin_orbit_eV": 0.9, "magnetic_order": "none"}, "notes_on_the_results": {"notes": ["With 2% less and more volume (steps of 0.02 in ln V), and the shape and atoms relaxed, the pressure changes by +0.68 and −0.62 GPa, which is a bulk modulus of 32.5 GPa. Each 1% of volume changes a by 0.20%, b by 0.43% and c by 0.37%.", "The r²SCAN+rVV10 gap changes by +2 meV when squeezed and by −1 meV when stretched, so dE/d ln V is −0.09 eV and dE/dP is 2.6 meV per GPa.", "The least direct gap changes by −8 meV when squeezed and by +7 meV when stretched, so its dE/d ln V is 0.38 eV and its dE/dP is −11.8 meV per GPa.", "A slope of under 1 eV in the volume is within the method's error, so even its sign is unsure.", "Spin–orbit coupling may invert the bands, and these values, which leave it out, could then be far off."]}, "run_times": {"this_property": ["r²SCAN+rVV10 relaxation in a fixed cell, 6 runs (18 atoms, 81 k-points): from 41 s (3 steps) to 71 s (6 steps) on 16 vCPUs (AMD EPYC), summing to 5.4 min.", "r²SCAN+rVV10 single point with band energies, 3 runs (18 atoms, 20 k-points, bands at 23 k-points): 15 to 33 s each on 16 vCPUs (AMD EPYC), summing to 67 s.", "Together these used 1.7 vCPU-hours."]}}